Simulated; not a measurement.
{"formula": "Li2O2", "space_group": "C2/m", "property": "point defect", "of": {"defect": "F on O's site"}, "method": {"name": "HSE06 supercell at one k-point, with the atoms held where r²SCAN left them after a search in PBEsol, and corrected for its size", "program": "VASP 6.6.1, with our DFT code for the band gap and the permittivities, and pydefect 0.10.1 for the correction", "known_error": "Twenty donors' levels were 0.13 eV from measured ones on average, but the eight deeper than 0.1 eV were 0.3 off and the worst 1.2; it binds localised holes less deeply than our study in r²SCAN, by up to 2 eV in the widest gaps."}, "notes": ["Charges from +1 to −1 were calculated, in a supercell of 96 atoms whose images lie 10.4 Å apart. There, at one mean-value k-point, away from Γ, VASP relaxed eleven defect structures with PBEsol, and then, with r²SCAN, the best at each charge that the defect held. A relaxation stops, often at its first step in the second functional, once it is predicted to gain under 4 meV more in the first or 8 meV in the second, and that gain is counted. One that runs out of steps may have up to 50 meV left. The size correction (after Kumagai and Oba) uses a static permittivity of 4.3 to 10.1 by axis.", "Only the nearest neighbours are listed, so longer bonds may be left out.", "The remaining notes are on the crystal's structure and ground state.", "The gap in r²SCAN is typically 20 to 30% too narrow, by our tests."], "caution": "Some of these results are doubtful; see the notes after them.", "values": {"host_band_gap_eV": 4.9, "stable_charges": [0, -1], "further_charges_may_be_stable": true, "transition_levels": [{"charges": "0/-1", "above_valence_band_eV": 1.93, "below_conduction_band_eV": 2.97}]}, "structure": {"cell": {"a": 5.631, "b": 3.473, "c": 3.885, "beta": 112.48}, "sites": [["Li", "4i", 0.2167, 0, 0.2509], ["O", "4i", 0.1133, 0, 0.6837]], "relaxed_in": "r²SCAN", "starting_structure": "a calculated one from the Alexandria database"}, "ground_state": {"method": "r²SCAN", "program": "our DFT code", "energy_above_hull_meV_per_atom": 22, "magnetic_order": "none"}, "notes_on_the_results": {"notes": ["VASP then ran HSE06 on two of the defect's structures and on the perfect cell, with the atoms held. Those are the states that were stable in r²SCAN or might become so, and the hybrid hasn't tested any other charge. The valence-band top is the perfect cell's highest level, moved by r²SCAN's step from its k-point to the true top, and the gap of 4.9 eV is HSE06's by our DFT code.", "As the Fermi level rises through the gap, the defect's charge goes from 0 to −1. (0/−1) lies 1.93 eV above the valence-band top and 2.97 eV below the conduction-band bottom. No positive state was found to be stable in the gap (but no starting structure put a second hole into the first one's distortion).", "Counting from the valence-band top, the study from r²SCAN's energies, in the same gap, has (0/−1) at 2.60 eV. That study's energy at a charge of 0 isn't plain r²SCAN's, whose self-interaction tends to spread a carrier. The trapped hole's energy is taken from its orbital, as calculated in the same structure without that carrier.", "At a charge of 0, with one unpaired electron and 81% of the atoms' spin on one O, it has 5 Li at 1.85 to 2.07 Å, where O had 1 O at 1.51 Å and 5 Li at 1.95 to 2.05 Å (of which 1 O is now 2.27 Å away), and lies 0.4 Å off the site. At a charge of −1, it has 4 Li at 1.80 to 1.97 Å, where O had 1 O at 1.51 Å and 3 Li at 1.95 to 1.98 Å (of which 1 O is now 2.65 Å away), and lies 1.1 Å off the site.", "With self-interaction taken out, the study in r²SCAN traps a hole 2.60 eV from the valence-band top, at a charge of 0. Methods can differ by half an eV or more on such a carrier, even on one structure.", "HSE06 often makes so wide a gap too narrow, by a few tenths of an eV or, in the widest, by over 2 eV, so levels may lie further from one edge or both than is given, and one just inside the true gap may be missed.", "The remaining notes are on the crystal's structure and ground state.", "The crystal lies 22 meV per atom above another structure of this formula, one from the Materials Project in space group P6_3/mmc."]}, "run_times": {"this_property": ["Our DFT code, r²SCAN single point (4 atoms, 245 k-points): 5 s on 4 vCPUs (AMD EPYC).", "Our DFT code, HSE06 single point with band energies (4 atoms, 144 k-points, bands at 2 k-points): 8 s on 16 vCPUs (AMD EPYC).", "Our DFT code, r²SCAN single point with band energies (4 atoms, 567 k-points, bands at 4 k-points): 6 s on 4 vCPUs (AMD EPYC).", "Our DFT code, r²SCAN DFPT Γ-point phonons, permittivity and Born charges with their ground state (4 atoms, 245 k-points, further k-points of its own for the field's response): 15 s on 4 vCPUs (AMD EPYC).", "pydefect, finite-size charge corrections, 22 runs: 2 to 3 s each on 4 vCPUs, summing to 49 s.", "Its runs, timed or not, include those on the perfect crystal, and the semilocal search for the defect's structures."]}}